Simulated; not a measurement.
{"formula": "Pd6AgAu3", "space_group": "P2_1/m", "property": "Bader charges", "method": {"name": "r²SCAN, with Bader's analysis of the density", "program": "our DFT code", "known_error": "In our tests on over 100 crystals, our DFT code's and VASP's mean charges of an element differed by 0.01 e in the median, and by about 0.3 e at most, in perchlorates, where our DFT code's match a calculation with all the electrons."}, "notes": ["Sites are numbered by element in the order of the structure's list, and are given only where an element's atoms differ by 0.05 e or more.", "A Bader charge is not an oxidation state: in a salt it's usually smaller, and in an alloy it also counts how the atoms share the space.", "Our own script averages the atoms' charges, and gives any maximum of the density on a bond between two like atoms of a non-metal or metalloid to those atoms.", "Electrons between the atoms, as in an electride, count as an atom's unless the density has a maximum there.", "The values leave out spin–orbit coupling."], "values": {"mean_charges_e": {"Pd": 0.03, "Ag": 0.18, "Au": -0.13}, "charges_of_unlike_sites_e": {"Pd1": 0.04, "Pd2": 0.0, "Pd3": 0.01, "Pd4": 0.08, "Pd5": 0.04, "Pd6": 0.04}, "mean_basin_volumes_Å3": {"Pd": 15.3, "Ag": 15.2, "Au": 17.4}}, "structure": {"cell": {"a": 7.422, "b": 4.681, "c": 9.674, "beta": 108.36}, "sites": [["Pd", "2e", 0.0015, 0.25, 0.1676], ["Pd", "2e", 0.1953, 0.25, 0.4645], ["Pd", "2e", 0.3955, 0.25, 0.2626], ["Pd", "2e", 0.6004, 0.25, 0.0644], ["Pd", "2e", 0.8, 0.25, 0.8659], ["Pd", "2e", 0.997, 0.25, 0.6666], ["Ag", "2e", 0.5997, 0.25, 0.5656], ["Au", "2e", 0.1956, 0.25, 0.9659], ["Au", "2e", 0.4018, 0.25, 0.7663], ["Au", "2e", 0.8001, 0.25, 0.3656]], "relaxed_in": "r²SCAN", "starting_structure": "a calculated one from the Alexandria database"}, "ground_state": {"method": "r²SCAN", "program": "our DFT code", "energy_above_hull_meV_per_atom": 28, "magnetic_order": "none"}, "run_times": {"this_property": ["Our DFT code, r²SCAN single point with Bader charges (20 atoms, 270 k-points): 37 s on 16 vCPUs (Intel Xeon)."]}}